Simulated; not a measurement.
{"formula": "Sr3DyRhO6", "space_group": "R-3c", "property": "band gap", "method": {"name": "HSE06, without phonons or spin–orbit coupling", "program": "our DFT code"}, "notes": ["If this gap lies between the filled and the empty d levels of Rh, excitations within that shell can absorb light far below it.", "HSE06's band edges were sought on its k-mesh, at points where the ground state's bands lie at or near their edges, and where its own levels pointed to a narrower gap. So a place that symmetry doesn't fix is usually taken from those bands, and is only rough.", "Real 4f levels can lie within the gap, and absorb light below it.", "Coordinates of k are in the reciprocal axes of the conventional cell.", "The remaining notes are on the crystal's structure and ground state.", "Dy is calculated as trivalent, with its 4f electrons held in the core, so their moment and levels are left out. Its PAW file is pslibrary's, regenerated with an added f projector that was set by agreement with VASP."], "values": {"band_gap_eV": 4.06, "gap_type": "indirect", "valence_top_at": "Γ", "conduction_bottom_at": "near k = (0.48, 0.05, 0.25)", "least_direct_gap_eV": 4.14, "least_direct_gap_at": "Γ"}, "structure": {"cell": {"a": 9.777, "c": 11.318}, "sites": [["Sr", "18e", 0.3695, 0, 0.25], ["Dy", "6a", 0, 0, 0.25], ["Rh", "6b", 0, 0, 0], ["O", "36f", 0.0224, 0.1789, 0.3876]], "relaxed_in": "r²SCAN", "starting_structure": "a calculated one from the Materials Project"}, "ground_state": {"method": "r²SCAN", "program": "our DFT code", "energy_above_hull_meV_per_atom": 0, "band_gap_eV": 2.62, "magnetic_order_without_4f_moments": "none"}, "notes_on_the_results": {"on_the_method": {"known_error": "In our tests on 13 compounds of Ru, Rh or Os without moments, to which it gave under 2.3 eV, HSE06's gap was always wider than the measured one, by 0.35 eV on average."}}, "run_times": {"this_property": ["Our DFT code, HSE06 single point with band energies (22 atoms, 32 k-points, bands at 1 k-point): 71 s on 16 vCPUs (AMD EPYC)."]}}